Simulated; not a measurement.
{"formula": "HfS", "space_group": "P6_3/mmc", "property": "orbital make-up of the electronic states", "method": {"name": "r²SCAN, with Löwdin's projections of the states", "program": "our DFT code", "known_error": "In our tests on 61 crystals, our DFT code and VASP agreed within 0.05 eV on a centre and 1 point on a share nine times in ten, but another choice of orbitals often changes a share by 10 to 60% of itself, and typically moves a centre by 0.1 eV, or by 0.3 for an early metal's d and 0.7 for a metal's p."}, "notes": ["Our DFT code projects the states on free atoms' orbitals, made orthogonal by Löwdin's method, and our own script averages over energy, so counts and shares are approximate.", "A shell's centre is the mean energy of the middle 80% of its filled states, over all its element's atoms, and its marks are the means around their 10% and 90% points. Its count includes its share of the bonds, so a formally empty shell has one too.", "Energies are from the Fermi level, and states are counted down to −17 eV. A shell may have gaps between its marks, so its centre is a mean and needn't be a level. Weight in a distant band can pull a mark far out, and the centre too.", "Densities of states are of both spins, and are converged to about 5%, except beside narrow peaks and in dips. Those at the Fermi level are averaged over about 0.1 eV, so beside a steep edge they take in its tail.", "The rest of the states lies in shells that aren't named, such as most elements' outer s, or in no orbital, as between the atoms. Most metals' empty p shells aren't projected on, so their neighbours' counts and shares take in part of that weight.", "These states are calculated without spin–orbit coupling, which would split Hf 5d."], "values": {"filled_shells": {"Hf 5d": {"electrons_per_atom": 3.2, "centre_eV": null, "lower_mark_eV": null, "upper_mark_eV": -0.7}, "S 3p": {"electrons_per_atom": 4.5, "centre_eV": -5.92, "lower_mark_eV": -7.8, "upper_mark_eV": -3.9}}, "states_at_the_fermi_level_per_eV_per_atom": 0.33, "mean_states_per_eV_per_atom_in_ranges_from_the_fermi_level": {"−1.5 to 0 eV": 0.4, "−0.3 to 0 eV": 0.24, "0 to 0.3 eV": 0.33, "0 to 1.5 eV": 0.52}, "shares_at_the_fermi_level_percent": {"Hf 5d": 86, "S 3p": 6, "the rest": 7}, "states_at_the_fermi_level_per_eV_per_atom_of_its_element": {"Hf 5d": 0.56, "S 3p": 0.042}}, "structure": {"cell": {"a": 3.331, "c": 7.056}, "sites": [["Hf", "2a", 0, 0, 0], ["S", "2c", "1/3", "2/3", 0.25]], "relaxed_in": "r²SCAN", "starting_structure": "a guess, made by putting other elements into a known structure and scaling its cell"}, "ground_state": {"method": "r²SCAN", "program": "our DFT code", "energy_above_hull_meV_per_atom": 144, "magnetic_order": "none"}, "notes_on_the_results": {"notes": ["Part of Hf 5d lies far down, among the s bands, which pull its lower mark down to −10.9 eV, and can pull its centre too, which comes out at −3.69 eV, so neither is given as a value.", "Within 1.5 eV of the Fermi level the density of states, per eV and atom and averaged over about 0.1 eV, is highest (0.71) at the upper end of that range. Within 1.5 eV of the Fermi level it is lowest (0.19) at −0.35 eV.", "The remaining notes are on the crystal's structure and ground state.", "The crystal's relaxation began in space group Pnma with 8 atoms in the primitive cell, and ended within 0.03 Å of the higher symmetry of space group P6_3/mmc.", "The crystal lies 144 meV per atom above another structure of this formula, one from the Materials Project in space group P-6m2."]}, "run_times": {"this_property": ["Our DFT code, r²SCAN single point with density of states (4 atoms, 720 k-points, 5,290-point k-mesh for the density of states): 14 s on 4 vCPUs (AMD EPYC)."]}}